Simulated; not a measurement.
{"formula": "ScZn2In", "space_group": "P4/mmm", "property": "relaxed structure and formation energy", "method": {"name": "r²SCAN", "program": "dft", "known_error": "On alloys and other crystals with few anions or none in our tests, it missed measured formation enthalpies by 0.05 eV per atom and volumes by 1.5% on average. Its competing phases and elements may have used any of our builds. Put on one zero, their energies agreed within 0.13 meV per atom in nine of ten, but about one magnetic run in fifty ended in another state."}, "notes": ["A learned potential took the relaxation's first steps, and DFT finished it. No distortion of lower symmetry was looked for, except any that an order of spins or orbitals brings, so the crystal may be unstable against one.", "The hull is built from a list of measured and predicted phases of these elements, in the same method. Most of those were relaxed by a learned potential and then loosely by DFT, which in a few left the potential's cell as it was.", "In our tests the cohesive energies of 22 transition metals missed by 0.4 eV per atom on average, and a compound carries its elements' errors in proportion.", "The states at the Fermi level are averaged over about 0.1 eV.", "The formation energy is relative to hcp Sc (ferromagnetic in r²SCAN, unlike the real metal; the moments lower that metal by about 40 meV per Sc atom), hcp Zn and tetragonal In.", "Our list of phases has no other structure of this formula, so none was compared."], "structure": {"cell": {"a": 4.215, "c": 4.117}, "sites": [["Sc", "1a", 0, 0, 0], ["Zn", "2e", 0, 0.5, 0.5], ["In", "1c", 0.5, 0.5, 0]], "relaxed_in": "r²SCAN", "before_relaxation": {"source": "a calculated one from the Alexandria database", "space_group": "P4/mmm", "cell": {"a": 4.237, "c": 4.181}, "sites": [["Sc", "1a", 0, 0, 0], ["Zn", "2e", 0, 0.5, 0.5], ["In", "1c", 0.5, 0.5, 0]]}}, "values": {"formation_energy_eV_per_atom": -0.331, "energy_above_hull_meV_per_atom": 51, "cohesive_energy_eV_per_atom": 2.67, "band_gap_eV": 0.0, "states_at_fermi_level_per_eV_per_atom": 0.58, "unenhanced_sommerfeld_coefficient_mJ_per_K2_per_mol_of_atoms": 1.36, "density_g_per_cm3": 6.6, "volume_Å3_per_atom": 18.29, "magnetic_order": "none", "dimensions_of_bonding": 3, "is_polar": false, "nearest_neighbours_Å": {"Sc–Zn": 2.95, "Zn–In": 2.95}, "neighbours": {"Sc": "8 Zn at 2.95 Å and 4 In at 2.98 Å [cuboctahedron]", "Zn": "4 Sc at 2.95 Å, 4 In at 2.95 Å and 4 Zn at 2.98 Å [cuboctahedron]", "In": "8 Zn at 2.95 Å and 4 Sc at 2.98 Å [cuboctahedron]"}, "lowest_mixture_of_other_formulas": [{"formula": "ScZnIn", "space_group": "P6_3mc", "share_of_atoms": 0.48, "formation_energy_eV_per_atom": -0.479, "structure_is_from": "OQMD"}, {"formula": "Sc3Zn17", "space_group": "Im-3", "share_of_atoms": 0.4, "formation_energy_eV_per_atom": -0.263, "structure_is_from": "the Materials Project"}, {"formula": "ScIn3", "space_group": "Pm-3m", "share_of_atoms": 0.12, "formation_energy_eV_per_atom": -0.396, "structure_is_from": "the Materials Project"}], "energy_above_that_mixture_meV_per_atom": 51}, "notes_on_the_results": {"notes": ["No lower state came from starting with parallel or opposed spins."]}, "run_times": {"relaxation_and_ground_state": ["The learned potential PET-MAD, first guess at the structure, which DFT may not use (4 atoms): 14 s on 4 vCPUs (AMD EPYC).", "r²SCAN single point, 10 runs: from 5 s (4 atoms, 432 k-points, light settings) to 10 s (8 atoms, 216 k-points, spin-polarised, light settings) on 4 vCPUs (AMD EPYC), summing to 81 s.", "r²SCAN relaxation (4 atoms, 490 k-points, 5 steps): 10 s on 4 vCPUs (AMD EPYC).", "r²SCAN relaxation (4 atoms, 2,662 k-points, 5 steps): 11 s on 16 vCPUs (AMD EPYC).", "r²SCAN single point with band energies (4 atoms, 588 k-points, bands at 270 k-points): 10 s on 4 vCPUs (AMD EPYC).", "Together these used 11 vCPU-minutes."]}}